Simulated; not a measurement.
{"formula": "La2PS", "space_group": "P4/mmm", "property": "surface energy and work function", "of": {"face": "(1 0 0)", "termination": "half a plane of LaS, with LaP at 2.11 Å beneath it as cut"}, "method": {"name": "r²SCAN+rVV10 on a slab", "program": "dft", "known_error": "In our r²SCAN tests, work functions were 0.2 eV too low on average and up to 0.7 (37 faces of 16 crystals), and five elements' mean surface energies within 21% of measurement; compounds' are untested."}, "notes": ["The surface stress is rough: in our test on one face of a metal, it went from 0.8 to 1.9 N/m with the mesh and the thickness.", "The cut leaves half of one plane on each side, and a face that ends in a whole plane can have very different values.", "The cut breaks 8.0 La–P (2.98 Å) and 8.0 La–S (2.98 Å) bonds per nm², for the two new faces together.", "The slab is bare and stoichiometric. A learned potential (PET-OMat) chose its cut and starting positions, from which r²SCAN+rVV10 relaxed it. A reconstruction may have been missed, and no other thickness was tried."], "structure": {"cell": {"a": 4.214, "c": 5.945}, "sites": [["La", "1a", 0, 0, 0], ["La", "1d", 0.5, 0.5, 0.5], ["P", "1b", 0, 0, 0.5], ["S", "1c", 0.5, 0.5, 0]], "relaxed_in": "r²SCAN+rVV10", "starting_structure": "a calculated one from the Alexandria database", "slab": {"atoms": 32, "thickness_A": 16.9, "surface_cell": {"a": 5.95, "b": 8.43, "gamma": 90.0}}}, "values": {"surface_energy_J_per_m2": 1.21, "work_function_eV": 2.2, "tensile_surface_stress_averaged_over_directions_N_per_m": 0.8, "outer_atoms_move_out_from_slab_middle_A": {"La": -0.23, "S": -0.08}}, "ground_state": {"method": "r²SCAN+rVV10", "program": "dft", "energy_above_hull_meV_per_atom": 1, "magnetic_order": "none"}, "notes_on_the_results": {"notes": ["Another cut of this face gives 1.2 J/m²."]}, "run_times": {"this_property": ["The learned potential PET-OMat, first guess at the structure, which DFT may not use (4 atoms): 8 s on 4 vCPUs (AMD EPYC).", "The learned potential PET-OMat, screening and relaxations of candidate slabs, 3 runs (at most 112 atoms): from 29 s (1 face) to 94 s (13 faces) on 16 vCPUs (AMD EPYC), summing to 2.6 min.", "r²SCAN+rVV10 relaxation in a fixed cell, 4 runs (cell with vacuum, 5 steps): from 11 s (12 atoms, 81 k-points) to 41 s (32 atoms, 35 k-points) on 16 vCPUs, summing to 1.8 min.", "r²SCAN+rVV10 single point, 5 runs: from 9 s (8 atoms, 1,120 k-points) to 66 s (32 atoms, 70 k-points, cell with vacuum) on 16 vCPUs, summing to 2.3 min.", "r²SCAN+rVV10 single point, 2 runs (4 atoms): 15 s (1,859 k-points) and 1.7 min (2,200 k-points) on 4 vCPUs (Intel Xeon).", "Together these used 1.9 vCPU-hours.", "These runs were for 4 cuts of its faces together."]}}